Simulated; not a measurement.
{"formula": "CaY3Ir8", "space_group": "R3m", "property": "Mössbauer parameters", "of": {"nucleus": "193Ir"}, "method": {"name": "r²SCAN", "program": "dft", "known_error": "These runs use's own PAW data, which differ from the ground state's."}, "notes": ["Spin–orbit coupling is left out, which can move the gradients at and beside Ir. In our tests it moved some heavy elements' by next to nothing, and Bi's in Bi₂Se₃ by over half."], "structure": {"cell": {"a": 5.328, "c": 26.112}, "sites": [["Ca", "3a", 0, 0, 0], ["Y", "3a", 0, 0, 0.1237], ["Y", "3a", 0, 0, 0.5009], ["Y", "3a", 0, 0, 0.6272], ["Ir", "3a", 0, 0, 0.3131], ["Ir", "3a", 0, 0, 0.8129], ["Ir", "9b", 0.1661, 0.8339, 0.3968], ["Ir", "9b", 0.1671, 0.8329, 0.8958]], "relaxed_in": "r²SCAN", "starting_structure": "a calculated one from the Alexandria database"}, "values": {"sites": {"Ir1": {"isomer_shift_mm_per_s": 1.13, "quadrupole_splitting_mm_per_s": -3.39, "Vzz_1e21_V_per_m2": -22.0, "asymmetry": 0, "Vzz_axis": "along c"}, "Ir2": {"isomer_shift_mm_per_s": 1.1, "quadrupole_splitting_mm_per_s": -3.39, "Vzz_1e21_V_per_m2": -22.0, "asymmetry": 0, "Vzz_axis": "along c"}, "Ir3": {"isomer_shift_mm_per_s": 1.15, "quadrupole_splitting_mm_per_s": -3.36, "Vzz_1e21_V_per_m2": -21.8, "asymmetry": 0.0, "Vzz_axis": "at 35° to its shortest bond (to Ir)"}, "Ir4": {"isomer_shift_mm_per_s": 1.09, "quadrupole_splitting_mm_per_s": -3.43, "Vzz_1e21_V_per_m2": -22.2, "asymmetry": 0.01, "Vzz_axis": "at 35° to its shortest bond (to Ir)"}}, "mean_isomer_shift_mm_per_s": 1.12}, "ground_state": {"method": "r²SCAN", "program": "dft", "energy_above_hull_meV_per_atom": 0, "magnetic_order": "none"}, "notes_on_the_results": {"notes": ["The parameters are for atoms at rest. Velocities are for the γ ray of 73 keV. The splitting has the sign of eQVzz, for the ground level's tabulated quadrupole moment Q of +751 mb (Stone, IAEA, INDC(NDS)-0833, 2021). A site's number counts its element's sites in the structure's order.", "By Löwdin's projections in the DFT code, Ir1's d orbitals hold 8.01 electrons, and dxy + dx²−y² − (dxz + dyz)/2 − dz² is +0.29, with z along the axis of Vzz; Ir2's d orbitals hold 7.99 electrons, and dxy + dx²−y² − (dxz + dyz)/2 − dz² is +0.27, with z along the axis of Vzz; Ir4's d orbitals hold 8.00 electrons, and dxy + dx²−y² − (dxz + dyz)/2 − dz² is +0.27, with z along the axis of Vzz. These counts move charge from anions to cations, so they compare only between sites with like neighbours, and to about 0.03 electron. A positive imbalance makes Vzz more positive, but uneven p orbitals, which aren't counted, often outweigh it.", "The isomer shift is against Ir metal, from the density at the nucleus by a straight line that is fitted to the measured shifts of 7 sites. So few sites make the known error itself unsure, and five of them are complex ions, which we calculated in salts of our own choice."]}, "run_times": {"this_property": ["r²SCAN single point with electric field gradients (12 atoms, 864 k-points): 2.6 min on 4 vCPUs (Intel Xeon).", "r²SCAN single point with electric field gradients on a coarser k-mesh as a check (12 atoms, 500 k-points): 1.7 min on 4 vCPUs (Intel Xeon).", "r²SCAN single point (12 atoms, 500 k-points): 66 s on 4 vCPUs (AMD EPYC).", "Together these used 22 vCPU-minutes."]}}